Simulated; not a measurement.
{"series": "Ions by the loss of Br from GaF₃₋ₙBrₙ, in the gas", "what_changes": "the number of F ligands that Br replaces, n", "about": "These values are gathered from the members' own records, and the series may have further members that aren't given here. A pair of members is compared in the methods that have both. The methods disagree on it if two put it in opposite orders, each by more than any stated margin, and it's otherwise too close to tell if one is within that margin. Signs are counted likewise. A percentage is null where the mean size is within the margin. Agreement between methods doesn't show that they're right.", "quantities": [{"quantity": "the threshold at 0 K of dissociative attachment, with the electron on what is lost, in eV", "methods_and_checks": ["A threshold is the least energy that an electron has to bring for the parts at rest, with no barrier or resonance calculated, and a negative one means that the step gives out energy. Single points in PySCF, in a triple-zeta basis with diffuse functions (quadruple zeta for CCSD(T)), on ωB97X-D3(BJ) structures, with a shared spin–orbit shift and, unless the value is vertical, zero-point energy. A member may never have been made. Each ion has the lowest form that any start reached. Other isomers weren't searched for, and may lie lower. Thresholds of attachment aren't checked against measurements."], "members": [{"member": "e⁻ + GaF2Br → GaF2 + Br⁻", "ωB97M-V": 0.23, "PBE0-D3(BJ)": 0.26, "r²SCAN-D4": 0.22, "B2GP-PLYP-D3(BJ)": 0.32, "CCSD(T)": 0.34}, {"member": "e⁻ + GaFBr2 → GaFBr + Br⁻", "ωB97M-V": 0.19, "PBE0-D3(BJ)": 0.22, "r²SCAN-D4": 0.18, "B2GP-PLYP-D3(BJ)": 0.29, "CCSD(T)": 0.29}, {"member": "e⁻ + GaBr3 → GaBr2 + Br⁻", "ωB97M-V": 0.16, "PBE0-D3(BJ)": 0.18, "r²SCAN-D4": 0.14, "B2GP-PLYP-D3(BJ)": 0.25, "CCSD(T)": 0.25}], "agreement": {"margin": 0.05, "all methods": {"on_each_member's_sign": {"agree": 3, "disagree": 0}, "on_each_pair's_order": {"agree": 1, "disagree": 0, "too_close_to_tell": 2}}, "PBE0-D3(BJ) against ωB97M-V": {"on_each_member's_sign": {"agree": 3, "disagree": 0}, "on_each_pair's_order": {"agree": 1, "disagree": 0, "too_close_to_tell": 2}, "mean_difference": 0.0267, "mean_absolute_difference_as_percent_of_the_mean_size": 13.8, "mean_absolute_difference_in_changes_between_members_as_percent_of_their_mean_size": null}, "r²SCAN-D4 against ωB97M-V": {"on_each_member's_sign": {"agree": 3, "disagree": 0}, "on_each_pair's_order": {"agree": 1, "disagree": 0, "too_close_to_tell": 2}, "mean_difference": -0.0133, "mean_absolute_difference_as_percent_of_the_mean_size": 6.9, "mean_absolute_difference_in_changes_between_members_as_percent_of_their_mean_size": null}, "B2GP-PLYP-D3(BJ) against ωB97M-V": {"on_each_member's_sign": {"agree": 3, "disagree": 0}, "on_each_pair's_order": {"agree": 1, "disagree": 0, "too_close_to_tell": 2}, "mean_difference": 0.0933, "mean_absolute_difference_as_percent_of_the_mean_size": 48.3, "mean_absolute_difference_in_changes_between_members_as_percent_of_their_mean_size": null}, "CCSD(T) against ωB97M-V": {"on_each_member's_sign": {"agree": 3, "disagree": 0}, "on_each_pair's_order": {"agree": 1, "disagree": 0, "too_close_to_tell": 2}, "mean_difference": 0.1, "mean_absolute_difference_as_percent_of_the_mean_size": 51.7, "mean_absolute_difference_in_changes_between_members_as_percent_of_their_mean_size": null}}}, {"quantity": "the threshold at 0 K of dissociative ionisation, in eV", "methods_and_checks": ["A threshold is the least energy that an electron has to bring for the parts at rest, with no barrier or resonance calculated, and a negative one means that the step gives out energy. Single points in PySCF, in a triple-zeta basis with diffuse functions (quadruple zeta for CCSD(T)), on ωB97X-D3(BJ) structures, with a shared spin–orbit shift and, unless the value is vertical, zero-point energy. A member may never have been made. Each ion has the lowest form that any start reached. Other isomers weren't searched for, and may lie lower. The check that follows covers only the members that are marked as within it. On 16 measured thresholds of dissociative ionisation (of halomethanes, three hydrides and three carbonyls), ωB97M-V is off by a mean of 0.25 eV (2.1%), which passes the limit of 3% that was set beforehand, as do its trends."], "members": [{"member": "e⁻ + GaF2Br → GaF2⁺ + Br + 2 e⁻", "ωB97M-V": 12.72, "PBE0-D3(BJ)": 12.82, "r²SCAN-D4": 12.93, "B2GP-PLYP-D3(BJ)": 12.79, "CCSD(T)": 12.83}, {"member": "e⁻ + GaFBr2 → GaFBr⁺ + Br + 2 e⁻", "ωB97M-V": 11.85, "PBE0-D3(BJ)": 11.94, "r²SCAN-D4": 12.06, "B2GP-PLYP-D3(BJ)": 11.91, "CCSD(T)": 11.95}, {"member": "e⁻ + GaBr3 → GaBr2⁺ + Br + 2 e⁻", "ωB97M-V": 11.22, "PBE0-D3(BJ)": 11.3, "r²SCAN-D4": 11.41, "B2GP-PLYP-D3(BJ)": 11.26, "CCSD(T)": 11.31}], "agreement": {"margin": 0.05, "all methods": {"on_each_member's_sign": {"agree": 3, "disagree": 0}, "on_each_pair's_order": {"agree": 3, "disagree": 0}}, "PBE0-D3(BJ) against ωB97M-V": {"on_each_member's_sign": {"agree": 3, "disagree": 0}, "on_each_pair's_order": {"agree": 3, "disagree": 0}, "mean_difference": 0.09, "mean_absolute_difference_as_percent_of_the_mean_size": 0.8, "mean_absolute_difference_in_changes_between_members_as_percent_of_their_mean_size": 1.3}, "r²SCAN-D4 against ωB97M-V": {"on_each_member's_sign": {"agree": 3, "disagree": 0}, "on_each_pair's_order": {"agree": 3, "disagree": 0}, "mean_difference": 0.203, "mean_absolute_difference_as_percent_of_the_mean_size": 1.7, "mean_absolute_difference_in_changes_between_members_as_percent_of_their_mean_size": 1.3}, "B2GP-PLYP-D3(BJ) against ωB97M-V": {"on_each_member's_sign": {"agree": 3, "disagree": 0}, "on_each_pair's_order": {"agree": 3, "disagree": 0}, "mean_difference": 0.0567, "mean_absolute_difference_as_percent_of_the_mean_size": 0.5, "mean_absolute_difference_in_changes_between_members_as_percent_of_their_mean_size": 2.0}, "CCSD(T) against ωB97M-V": {"on_each_member's_sign": {"agree": 3, "disagree": 0}, "on_each_pair's_order": {"agree": 3, "disagree": 0}, "mean_difference": 0.1, "mean_absolute_difference_as_percent_of_the_mean_size": 0.8, "mean_absolute_difference_in_changes_between_members_as_percent_of_their_mean_size": 1.3}}}, {"quantity": "the threshold at 0 K of dissociative attachment, with the electron on what remains, in eV", "methods_and_checks": ["A threshold is the least energy that an electron has to bring for the parts at rest, with no barrier or resonance calculated, and a negative one means that the step gives out energy. Single points in PySCF, in a triple-zeta basis with diffuse functions (quadruple zeta for CCSD(T)), on ωB97X-D3(BJ) structures, with a shared spin–orbit shift and, unless the value is vertical, zero-point energy. A member may never have been made. Each ion has the lowest form that any start reached. Other isomers weren't searched for, and may lie lower. Thresholds of attachment aren't checked against measurements."], "members": [{"member": "e⁻ + GaF2Br → GaF2⁻ + Br", "ωB97M-V": 0.53, "PBE0-D3(BJ)": 0.73, "r²SCAN-D4": 0.78, "B2GP-PLYP-D3(BJ)": 0.72, "CCSD(T)": 0.7}, {"member": "e⁻ + GaFBr2 → GaFBr⁻ + Br", "ωB97M-V": 0.34, "PBE0-D3(BJ)": 0.54, "r²SCAN-D4": 0.59, "B2GP-PLYP-D3(BJ)": 0.53, "CCSD(T)": 0.48}, {"member": "e⁻ + GaBr3 → GaBr2⁻ + Br", "ωB97M-V": 0.23, "PBE0-D3(BJ)": 0.41, "r²SCAN-D4": 0.47, "B2GP-PLYP-D3(BJ)": 0.41, "CCSD(T)": 0.35}], "agreement": {"margin": 0.05, "all methods": {"on_each_member's_sign": {"agree": 3, "disagree": 0}, "on_each_pair's_order": {"agree": 3, "disagree": 0}}, "PBE0-D3(BJ) against ωB97M-V": {"on_each_member's_sign": {"agree": 3, "disagree": 0}, "on_each_pair's_order": {"agree": 3, "disagree": 0}, "mean_difference": 0.193, "mean_absolute_difference_as_percent_of_the_mean_size": 52.7, "mean_absolute_difference_in_changes_between_members_as_percent_of_their_mean_size": 6.7}, "r²SCAN-D4 against ωB97M-V": {"on_each_member's_sign": {"agree": 3, "disagree": 0}, "on_each_pair's_order": {"agree": 3, "disagree": 0}, "mean_difference": 0.247, "mean_absolute_difference_as_percent_of_the_mean_size": 67.3, "mean_absolute_difference_in_changes_between_members_as_percent_of_their_mean_size": 3.3}, "B2GP-PLYP-D3(BJ) against ωB97M-V": {"on_each_member's_sign": {"agree": 3, "disagree": 0}, "on_each_pair's_order": {"agree": 3, "disagree": 0}, "mean_difference": 0.187, "mean_absolute_difference_as_percent_of_the_mean_size": 50.9, "mean_absolute_difference_in_changes_between_members_as_percent_of_their_mean_size": 3.3}, "CCSD(T) against ωB97M-V": {"on_each_member's_sign": {"agree": 3, "disagree": 0}, "on_each_pair's_order": {"agree": 3, "disagree": 0}, "mean_difference": 0.143, "mean_absolute_difference_as_percent_of_the_mean_size": 39.1, "mean_absolute_difference_in_changes_between_members_as_percent_of_their_mean_size": 16.7}}}]}